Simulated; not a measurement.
{"formula": "LaRuSn2", "space_group": "Cmcm", "property": "electric field gradients and quadrupole couplings", "method": {"name": "r²SCAN", "program": "dft", "known_error": "In our tests on 74 crystals, 83 quadrupole couplings of various elements lay typically 10% from the measured ones, and within 25% four times in five, though small ones can be far off."}, "notes": ["The gradients are for atoms at rest. Vzz is the tensor's principal value of largest size. A coupling is the size of eQVzz/h, for the isotope's tabulated quadrupole moment Q (Stone, IAEA, INDC(NDS)-0833, 2021). A site's number counts its element's sites in the structure's order.", "Spin–orbit coupling is left out, which can move the gradients at and beside Sn. In our tests it moved some heavy elements' by next to nothing, and Bi's in Bi₂Se₃ by over half."], "caution": "Some of these results are doubtful; see the notes after them.", "values": {"sites": {"La": {"Vzz_1e21_V_per_m2": 7.26, "asymmetry": 0.2, "Vzz_axis": "along b", "isotope": "139La", "quadrupole_coupling_size_MHz": 36.1, "highest_NQR_line_MHz": 7.71}, "Ru": {"Vzz_1e21_V_per_m2": -0.95, "asymmetry": 0.81, "isotope": "101Ru", "quadrupole_coupling_size_MHz": 10.6, "highest_NQR_line_MHz": 2.88}, "Sn1": {"Vzz_1e21_V_per_m2": 11.6, "asymmetry": 0.6}, "Sn2": {"Vzz_1e21_V_per_m2": -6.94, "asymmetry": 0.3}}}, "structure": {"cell": {"a": 4.552, "b": 19.085, "c": 4.612}, "sites": [["La", "4c", 0, 0.1135, 0.25], ["Ru", "4c", 0, 0.3221, 0.25], ["Sn", "4c", 0, 0.4558, 0.25], ["Sn", "4c", 0, 0.7494, 0.25]], "relaxed_in": "r²SCAN", "starting_structure": "a calculated one from the Alexandria database"}, "ground_state": {"method": "r²SCAN", "program": "dft", "energy_above_hull_meV_per_atom": 53, "magnetic_order": "none"}, "notes_on_the_results": {"notes": ["At Ru, Sn1 and Sn2, a coarser mesh of k-points may change the gradient by up to a quarter, or by 0.04 × 10²¹ V/m² where it is small.", "Where the asymmetry is near 1, Vzz's sign and axis say little.", "The remaining notes are on the crystal's structure and ground state.", "Another structure of this formula, one from Alexandria in space group Cmcm too but with its atoms arranged differently, lies 35 meV per atom below the crystal."]}, "run_times": {"this_property": ["r²SCAN single point with electric field gradients, 2 runs (8 atoms): 19 s (1,050 k-points) and 24 s (1,944 k-points) on 16 vCPUs (Intel Xeon)."]}}